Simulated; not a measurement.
{"formula": "LaBO3", "space_group": "Pnma", "property": "orbital make-up of the electronic states", "method": {"name": "r²SCAN, with Löwdin's projections of the states", "program": "our DFT code", "known_error": "In our tests on 61 crystals, our DFT code and VASP agreed within 0.05 eV on a centre and 1 point on a share nine times in ten, but another choice of orbitals often changes a share by 10 to 60% of itself, and typically moves a centre by 0.1 eV, or by 0.3 for an early metal's d and 0.7 for a metal's p."}, "notes": ["Our DFT code projects the states on free atoms' orbitals, made orthogonal by Löwdin's method, and our own script averages over energy, so counts and shares are approximate.", "A shell's centre is the mean energy of the middle 80% of its filled states, over all its element's atoms, and its marks are the means around their 10% and 90% points. Its count includes its share of the bonds, so a formally empty shell has one too.", "What a shell has below the lowest energy that is counted, as in the 2s bands of N, O and F, is left out, so its count can be short.", "Energies are from the valence-band top, and states are counted down to −12 eV. A shell may have gaps between its marks, so its centre is a mean and needn't be a level. Weight in a distant band can pull a mark far out, and the centre too.", "The shares of the highest filled and the lowest empty state are means over any states that are degenerate with them. Those within 0.3 eV can differ, since a flatter band nearby can outweigh that state.", "The rest of the states lies in shells that aren't named, such as most elements' outer s, or in no orbital, as between the atoms. Most metals' empty p shells aren't projected on, so their neighbours' counts and shares take in part of that weight.", "The d shell of La is wide enough to take in part of the neighbours' states, so its weight in the filled states can be too high.", "The f shell of La is empty in the free atom, so its count is mixed in from other states, and its weight in the filled states depends much on the projection.", "r²SCAN puts the empty f levels of La too low, so their share of the lowest empty states can be too high.", "The remaining notes are on the crystal's structure and ground state.", "The gap in r²SCAN is typically 20 to 30% too narrow, by our tests."], "structure": {"cell": {"a": 5.868, "b": 5.116, "c": 8.261}, "sites": [["La", "4c", 0.2435, 0.25, 0.0845], ["B", "4c", 0.0826, 0.25, 0.7393], ["O", "4c", 0.096, 0.25, 0.5739], ["O", "8d", 0.0868, 0.0183, 0.8234]], "relaxed_in": "r²SCAN", "starting_structure": "a measured one from the Crystallography Open Database"}, "values": {"filled_shells": {"La 5d": {"electrons_per_atom": 1.0, "centre_eV": -2.64, "lower_mark_eV": -5.1, "upper_mark_eV": -0.8}, "La 4f": {"electrons_per_atom": 0.2, "centre_eV": -1.62, "lower_mark_eV": -4.4, "upper_mark_eV": -0.4}, "B 2p": {"electrons_per_atom": 1.0, "centre_eV": -3.98, "lower_mark_eV": -4.8, "upper_mark_eV": -2.7}, "O 2p": {"electrons_per_atom": 4.8, "centre_eV": -2.24, "lower_mark_eV": -4.9, "upper_mark_eV": -0.6}}, "shares_within_0.3_eV_of_the_valence_band_top_percent": {"O 2p": 93, "La 4f": 3, "La 5d": 2, "the rest": 1}, "shares_within_0.3_eV_of_the_conduction_band_bottom_percent": {"La 4f": 89, "La 5d": 8, "O 2p": 1, "B 2p": 1, "the rest": 1}, "shares_of_the_highest_filled_state_percent": {"O 2p": 95, "La 4f": 3, "La 5d": 1, "the rest": 1}, "shares_of_the_lowest_empty_state_percent": {"La 4f": 57, "La 5d": 30, "B 2p": 9, "O 2p": 2, "the rest": 2}}, "ground_state": {"method": "r²SCAN", "program": "our DFT code", "energy_above_hull_meV_per_atom": 0, "magnetic_order": "none"}, "run_times": {"this_property": ["Our DFT code, r²SCAN single point with density of states (20 atoms, 75 k-points, 770-point k-mesh for the density of states): 14 s on 16 vCPUs (AMD EPYC)."]}}